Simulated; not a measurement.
{"formula": "Na2LiAuSe2", "space_group": "Ibam", "property": "effective masses", "method": {"name": "r²SCAN without spin–orbit coupling or phonons, as the bare bands' conductivity masses, averaged over each edge's carriers at 300 K", "program": "The DFT code and BoltzTraP2 26.3.1", "known_error": "In our tests against HSE06 with spin–orbit coupling, r²SCAN's mean masses were 8% off for the electrons of 12 semiconductors and 13% off for the holes of nine, which were mostly too light."}, "notes": ["A carrier's mass is the harmonic mean over directions.", "The distance to the next band is the least at one k-point, among the states within 0.1 eV of the edge.", "Spin–orbit coupling on its heavy atoms can change the masses markedly.", "Coordinates of k are in the reciprocal axes of the conventional cell.", "The remaining notes are on the crystal's structure and ground state.", "The gap in r²SCAN is typically 20 to 30% too narrow, by our tests."], "structure": {"cell": {"a": 6.593, "b": 12.074, "c": 7.092}, "sites": [["Na", "8g", 0, 0.2827, 0.25], ["Li", "4a", 0, 0, 0.25], ["Au", "4d", 0.5, 0, 0], ["Se", "8j", 0.2025, 0.1218, 0]], "relaxed_in": "r²SCAN", "starting_structure": "a calculated one, made by putting other elements into a structure from the Materials Project or the Crystallography Open Database and relaxing it with the learned potential PET-OMat"}, "values": {"electron_mass_mₑ": 0.58, "electron_masses_by_direction_mₑ": {"along a": 0.41, "along c": 0.56, "along b": 1.1}, "electron_density_of_states_mass_mₑ": 0.77, "effective_density_of_conduction_states_at_300_K_per_cm3": 1.7e+19, "conduction_bottom_at": "Γ", "distance_to_the_next_conduction_band_eV": 0.22, "hole_mass_mₑ": 1.7, "hole_masses_by_direction_mₑ": {"along a": 0.97, "along b": 2.3, "along c": 3.5}, "hole_density_of_states_mass_mₑ": 3.6, "effective_density_of_valence_states_at_300_K_per_cm3": 1.7e+20, "valence_top_at": "zone-boundary point k = (0.5, 0.5, 0)", "distance_to_the_next_valence_band_eV": 0.0}, "ground_state": {"method": "r²SCAN", "program": "dft", "energy_above_hull_meV_per_atom": 24, "magnetic_order": "none"}, "run_times": {"this_property": ["r²SCAN single point with band energies, 2 runs (12 atoms, 32 k-points): 9 s (bands at 1 k-point) and 15 s (bands at 40 k-points) on 4 vCPUs (Intel Xeon).", "r²SCAN single point with band energies, 5 runs (12 atoms, 32 k-points): from 7 s (bands at 255 k-points) to 22 s (bands at 320 k-points) on 16 vCPUs, summing to 79 s.", "BoltzTraP2, band interpolation and Boltzmann transport (12 atoms, 5 bands, 601 irreducible k-points): 14 s on 4 vCPUs (AMD EPYC).", "Together these used 24 vCPU-minutes."]}}